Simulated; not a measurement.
{"formula": "Au2ZnBi", "space_group": "P2_1/m", "property": "Mössbauer parameters", "of": {"nucleus": "197Au"}, "method": {"name": "r²SCAN", "program": "dft", "known_error": "Those of linear gold(I) were 11 to 38% too small, and those of square-planar gold(III) up to 1.9 mm/s off, most of all where the measured one is near zero."}, "notes": ["Spin–orbit coupling is left out, which can move the gradients at and beside Au and Bi. In our tests it moved some heavy elements' by next to nothing, and Bi's in Bi₂Se₃ by over half.", "The line was fitted to shifts from −1.47 to +2.45 mm/s, so one outside that range may be further off."], "structure": {"cell": {"a": 5.567, "b": 4.324, "c": 7.201, "beta": 109.84}, "sites": [["Au", "2e", 0.1645, 0.25, 0.2383], ["Au", "2e", 0.2029, 0.25, 0.8439], ["Zn", "2e", 0.7011, 0.25, 0.9232], ["Bi", "2e", 0.7149, 0.25, 0.4166]], "relaxed_in": "r²SCAN", "starting_structure": "a calculated one from the Alexandria database"}, "values": {"sites": {"Au1": {"isomer_shift_mm_per_s": null, "quadrupole_splitting_mm_per_s": 0.4, "Vzz_1e21_V_per_m2": 3.78, "asymmetry": 0.03, "Vzz_axis": "along c (towards a neighbouring Au)"}, "Au2": {"isomer_shift_mm_per_s": null, "quadrupole_splitting_mm_per_s": 0.82, "Vzz_1e21_V_per_m2": 7.37, "asymmetry": 0.52, "Vzz_axis": "at 35° to its shortest bond (to Zn)"}}}, "ground_state": {"method": "r²SCAN", "program": "dft", "energy_above_hull_meV_per_atom": 47, "magnetic_order": "none"}, "notes_on_the_results": {"notes": ["The parameters are for atoms at rest. Velocities are for the γ ray of 77.3 keV. The splitting has the sign of eQVzz, for the ground level's tabulated quadrupole moment Q of +547 mb (Stone, IAEA, INDC(NDS)-0833, 2021). A site's number counts its element's sites in the structure's order.", "At Au1 the isomer shift comes out as +2.31 mm/s.", "At Au2 the isomer shift comes out as +2.78 mm/s.", "By Löwdin's projections in the DFT code, Au1's d orbitals hold 9.73 electrons, and dxy + dx²−y² − (dxz + dyz)/2 − dz² is −0.02, with z along the axis of Vzz; Au2's d orbitals hold 9.74 electrons, and dxy + dx²−y² − (dxz + dyz)/2 − dz² is −0.02, with z along the axis of Vzz. These counts move charge from anions to cations, so they compare only between sites with like neighbours, and to about 0.03 electron. A positive imbalance makes Vzz more positive, but uneven p orbitals, which aren't counted, often outweigh it.", "The isomer shift is against a source in Pt, from the density at the nucleus by a straight line that is fitted to the measured shifts of 12 sites. It misses those by nearly a fifth of their range, so the shift isn't given as a value."]}, "run_times": {"this_property": ["r²SCAN single point with electric field gradients (8 atoms, 2,288 k-points): 36 s on 16 vCPUs (Intel Xeon).", "r²SCAN single point with electric field gradients on a coarser k-mesh as a check (8 atoms, 1,080 k-points): 37 s on 4 vCPUs (Intel Xeon).", "r²SCAN single point (8 atoms, 560 k-points): 17 s on 16 vCPUs (AMD EPYC).", "Together these used 17 vCPU-minutes."]}}